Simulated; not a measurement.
{"formula": "PtSeS", "space_group": "C2/m", "property": "lattice thermal conductivity", "of": {"temperature_K": 300}, "method": {"name": "the phonons' Boltzmann equation with three-phonon, four-phonon and isotope scattering, and wave-like tunnelling between branches, on forces from r²SCAN+rVV10", "program": "The DFT code, phono3py 4.13 and FourPhonon 1.3, with our own scripts for the force constants", "known_error": "In our test of r²SCAN+rVV10 near 300 K on 14 crystals of layers or chains, and none of molecules, it was typically a factor of 1.4 from the measured value, and mostly too high."}, "notes": ["Se and S are ordered here on sites with like surroundings, over which a real sample may mix them at random. The conductivity is the ordered model's. Scattering by disorder is left out, so the disordered alloy's may be several times lower, above all where it mixes unlike masses.", "The conductivity is a mean over directions, for the perfect lattice as it is at 0 K, whether or not that survives to this temperature.", "The force constants were fitted to the forces in 244 randomly displaced supercells, with Born charges found by perturbation theory with r²SCAN.", "Across weak bonds the value is the least sure: in three layered crystals, other random supercells moved it by 11 to 24%, and the ratio of the best direction to the worst by up to 37%.", "The strongest bonds set the cubic forces' share, which says little of a loosely held atom.", "The carriers' medians are weighted by the heat that each mode carries, and that of the free path needn't be the product of the other two. These medians follow whichever modes still carry the heat, so more scattering can raise them.", "The carriers' speed along a direction is only its part that way, and the figures that name no direction are of the mean.", "Branches are counted from the lowest at each wavevector.", "The phonons' mesh has 2,090 wavevectors, and a listed mode's share of the heat is that of all its equivalent wavevectors together. The modes nearest Γ also stand for the longer waves that the mesh misses, so their shares, and those of the lowest frequencies, depend on the mesh.", "The grains' walls are taken to scatter every phonon. The values by axis within one grain include tunnelling.", "An element's sites are numbered in the order in which the structure lists them.", "Wavevectors q are in the reciprocal axes of the conventional cell.", "The values leave out spin–orbit coupling."], "caution": "The crystal's structure or ground state is in some doubt; see the notes after the results.", "values": {"conductivity_W_per_m_K": 58, "conductivity_by_axis_W_per_m_K": {"a": 4.1, "b": 94, "c": 78}, "principal_conductivities_W_per_m_K": [2.1, 78, 94], "isotopically_pure_conductivity_W_per_m_K": 61, "conductivity_in_100_nm_grains_W_per_m_K": 19, "conductivity_by_axis_within_one_100_nm_grain_W_per_m_K": {"a": 1.5, "b": 31, "c": 25}, "frequency_below_which_heat_is_carried_in_100_nm_grains_cm-1": {"50%": 80, "90%": 141}, "percent_of_heat_by_the_lowest_three_branches_in_100_nm_grains": 63, "lattice_thermal_diffusivity_mm2_per_s": 33, "isochoric_heat_capacity_MJ_per_m3_K": 1.76, "heat_carriers": {"median_free_path_nm": 210, "median_speed_km_per_s": 2.6, "median_lifetime_ps": 61, "percent_of_heat_capacity_that_carries_half_the_heat": 3.7}, "heat_carriers_along_the_best_direction": {"median_speed_km_per_s": 2.2, "median_lifetime_ps": 59, "percent_of_heat_capacity_that_carries_half_the_heat": 2.8}, "heat_carriers_along_the_worst_direction": {"median_speed_km_per_s": 0.92, "median_lifetime_ps": 93, "percent_of_heat_capacity_that_carries_half_the_heat": 0.32}, "frequency_below_which_heat_is_carried_cm-1": {"50%": 62, "90%": 118}, "percent_of_heat_by_frequency_cm-1": {"0 to 20": 5, "20 to 40": 20, "40 to 60": 22, "60 to 80": 21, "80 to 100": 14, "100 to 120": 9, "120 to 140": 5, "over 140": 5}, "percent_of_heat_by_branch": {"1": 15, "2": 28, "3": 34, "4": 10, "5": 8, "6": 4, "7 to 18": 1}, "modes_that_carry_the_most_heat": [{"branch": 3, "at": "q = (0, 0, 1/11)", "equivalent_wavevectors": 2, "frequency_cm-1": 22, "speed_km_per_s": 4.5, "lifetime_ps": 830, "percent_of_heat": 1.9}, {"branch": 3, "at": "q = (0, 1/19, 0)", "equivalent_wavevectors": 2, "frequency_cm-1": 21, "speed_km_per_s": 4.4, "lifetime_ps": 700, "percent_of_heat": 1.6}, {"branch": 3, "at": "q = (1/5, 1/19, 0)", "equivalent_wavevectors": 4, "frequency_cm-1": 23, "speed_km_per_s": 4.1, "lifetime_ps": 390, "percent_of_heat": 1.5}, {"branch": 3, "at": "q = (1/5, 0, −1/11)", "equivalent_wavevectors": 2, "frequency_cm-1": 23, "speed_km_per_s": 4.3, "lifetime_ps": 480, "percent_of_heat": 1.1}, {"branch": 3, "at": "q = (0, 1/19, 1/11)", "equivalent_wavevectors": 4, "frequency_cm-1": 30, "speed_km_per_s": 4.4, "lifetime_ps": 260, "percent_of_heat": 1.1}, {"branch": 3, "at": "q = (1/5, 1/19, −1/11)", "equivalent_wavevectors": 4, "frequency_cm-1": 31, "speed_km_per_s": 4.3, "lifetime_ps": 240, "percent_of_heat": 0.9}, {"branch": 2, "at": "q = (0, 0, 1/11)", "equivalent_wavevectors": 2, "frequency_cm-1": 13, "speed_km_per_s": 2.6, "lifetime_ps": 1000, "percent_of_heat": 0.8}, {"branch": 3, "at": "q = (1/5, 0, 1/11)", "equivalent_wavevectors": 2, "frequency_cm-1": 23, "speed_km_per_s": 4.2, "lifetime_ps": 390, "percent_of_heat": 0.7}], "heat_capacity_weighted_anharmonic_linewidth_percent_of_frequency": 0.25, "cubic_forces_at_classical_thermal_displacements_percent_of_harmonic": 13, "four_phonon_percent_of_heat_carrying_phonons_scattering": 5, "tunnelling_percent_of_conductivity": 0}, "structure": {"cell": {"a": 11.55, "b": 3.601, "c": 6.246, "beta": 99.29}, "sites": [["Pt", "2a", 0, 0, 0], ["Pt", "2d", 0, 0.5, 0.5], ["Se", "4i", 0.1222, 0, 0.3709], ["S", "4i", 0.3965, 0, 0.1375]], "relaxed_in": "r²SCAN+rVV10", "starting_structure": "a calculated one from the Alexandria database"}, "ground_state": {"method": "r²SCAN+rVV10", "program": "dft", "energy_above_hull_meV_per_atom": 15, "magnetic_order": "none"}, "notes_on_the_results": {"notes": ["The direction of the lowest principal value lies along the normal to b and c.", "The conductivity would be 9% higher without four-phonon scattering, and 23% lower in the relaxation-time approximation.", "Our own correction for the longest sound waves, which phono3py's mesh samples poorly, gives 5% of the conductivity.", "By the fitted force constants, the lowest optical mode at Γ is 100 cm⁻¹, moving the atoms mostly along a, with 75% of its kinetic energy on Pt (44% on Pt1 and 30% on Pt2) and 17% on Se; and the lowest mode of the waves that double the cell, at the zone-boundary point q = (1, 0, 0), is 18 cm⁻¹, moving the atoms mostly along b, with 65% of its kinetic energy on Pt (33% on Pt1 and 31% on Pt2), 25% on Se and 11% on S. Under 40 cm⁻¹ the fit can be off by tens of cm⁻¹, and can hide a weak instability. A mode can be low because its atoms are heavy, so these shares needn't show which atom is held most loosely.", "A separate calculation of its harmonic spectrum, by frozen waves, found no imaginary mode at its own wavevectors.", "The remaining notes are on the crystal's structure and ground state.", "At its size, the gap in r²SCAN+rVV10 is typically 20 to 40% too narrow, by our tests, and can be under half the real one."]}, "run_times": {"this_property": ["Drawing of randomly displaced supercells: 1 s on 4 vCPUs (AMD EPYC).", "r²SCAN+rVV10 single point, 160 runs: from 11 s (18 atoms, 12 k-points) to 27 s (30 atoms, 9 k-points) on 4 vCPUs (AMD EPYC), summing to 48 min.", "r²SCAN+rVV10 single point, 88 runs: from 6 s (30 atoms, 10 k-points) to 23 s (30 atoms, 32 k-points) on 16 vCPUs (AMD EPYC), summing to 15 min.", "r²SCAN DFPT permittivity and Born charges with their ground state (6 atoms, 200 k-points, 1,372-point k-mesh for the density and further k-points of its own for the field's response): 48 s on 16 vCPUs (AMD EPYC).", "phono3py and FourPhonon, phonon Boltzmann transport with three-phonon scattering and randomly sampled four-phonon processes, after a fit of force constants to given forces (6 atoms, 2,090 three-phonon q-points): 5.3 min on 16 vCPUs (AMD EPYC).", "Together these used 8.8 vCPU-hours."]}}